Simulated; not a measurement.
{"formula": "V3Se4", "space_group": "C2/m", "property": "band gap", "method": {"name": "HSE06, without phonons or spin–orbit coupling", "program": "dft", "known_error": "In our tests on 44 magnetic insulators of 3d metals, HSE06 missed the measured gap, mostly an edge of absorption, by 0.7 eV on average, and was usually too wide."}, "notes": ["Whether the gap is direct is judged in the zone of the magnetic cell, which is twice as large as the crystal's primitive cell and folds its bands.", "HSE06 can open a false gap in a magnetic chalcogenide, pnictide or intermetallic compound of V, Cr, Fe, Co or Ni that is really a metal, or make a real gap far too wide: in one of our tests three times the measured one.", "The remaining notes are on the crystal's structure and ground state.", "r²SCAN can give a metal moments that are too large, or that the real one lacks, and can choose the wrong order.", "r²SCAN's large moments on V made several metals' volumes over 5% too large in our tests."], "caution": "Some of these results are doubtful; see the notes after them.", "structure": {"cell": {"a": 13.31, "b": 3.6, "c": 6.352, "beta": 116.9}, "sites": [["V", "2a", 0, 0, 0], ["V", "4i", 0.2569, 0, 0.2913], ["Se", "4i", 0.1147, 0, 0.448], ["Se", "4i", 0.3647, 0, 0.0259]], "relaxed_in": "r²SCAN", "starting_structure": "a measured one from the Crystallography Open Database"}, "values": {"band_gap_eV": 0.48, "gap_type": "indirect", "least_direct_gap_eV": 0.53}, "ground_state": {"method": "r²SCAN", "program": "dft", "energy_above_hull_meV_per_atom": 0, "band_gap_eV": 0.0, "magnetic_order": "antiferromagnetic"}, "notes_on_the_results": {"notes": ["HSE06's state is the lower of two that were found with the d or f orbitals filled differently, by 1 meV per atom.", "The remaining notes are on the crystal's structure and ground state.", "Its volume ends 6% larger than in the measured structure from which it began, which is beyond the usual error.", "In its magnetic order, a distortion strains the crystal by up to 1.1% and shifts atoms by up to 0.04 Å, which is averaged out in the structure that is given.", "The ground state's bands, in r²SCAN, touch or overlap only slightly, and that functional can close a real gap."]}, "run_times": {"this_property": ["HSE06 single point with band energies, 5 runs (14 atoms, 64 k-points, spin-polarised): from 8.3 min (bands at 7 k-points) to 13 min (bands at 15 k-points) on 32 vCPUs (AMD EPYC), summing to 50 min.", "PBEsol+U single point, 5 runs (14 atoms, 12 k-points, spin-polarised): 11 to 33 s each on 4 vCPUs (Intel Xeon), summing to 1.9 min.", "PBEsol+U search for the lowest filling of the orbitals (14 atoms, 12 k-points, spin-polarised, light settings): 68 s on 4 vCPUs (AMD EPYC).", "Together these used 27 vCPU-hours."]}}